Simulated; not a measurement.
{"formula": "BaMgZn", "space_group": "P2_1/c", "property": "Bader charges", "method": {"name": "r²SCAN, with Bader's analysis of the density", "program": "our DFT code", "known_error": "In our tests on over 100 crystals, our DFT code's and VASP's mean charges of an element differed by 0.01 e in the median, and by about 0.3 e at most, in perchlorates, where our DFT code's match a calculation with all the electrons."}, "notes": ["A Bader charge is not an oxidation state: in a salt it's usually smaller, and in an alloy it also counts how the atoms share the space.", "Our own script averages the atoms' charges, and gives any maximum of the density on a bond between two like atoms of a non-metal or metalloid to those atoms.", "Electrons between the atoms, as in an electride, count as an atom's unless the density has a maximum there."], "structure": {"cell": {"a": 7.282, "b": 6.395, "c": 8.701, "beta": 111.45}, "sites": [["Ba", "4e", 0.1677, 0.1254, 0.3619], ["Mg", "4e", 0.4206, 0.61, 0.3051], ["Zn", "4e", 0.2266, 0.6237, 0.5367]], "relaxed_in": "r²SCAN", "starting_structure": "a calculated one from the Alexandria database"}, "values": {"mean_charges_e": {"Ba": 1.06, "Mg": 0.73, "Zn": -1.79}, "mean_basin_volumes_Å3": {"Ba": 32.8, "Mg": 19.3, "Zn": 42.2}}, "ground_state": {"method": "r²SCAN", "program": "our DFT code", "energy_above_hull_meV_per_atom": 43, "magnetic_order": "none"}, "notes_on_the_results": {"notes": ["The remaining notes are on the crystal's structure and ground state.", "Another structure of this formula, one from Alexandria in space group C2/m, lies 12 meV per atom below the crystal."]}, "run_times": {"this_property": ["Our DFT code, r²SCAN single point with Bader charges (12 atoms, 240 k-points): 17 s on 16 vCPUs (Intel Xeon)."]}}